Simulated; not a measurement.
{"kind": "a ferroelectric domain wall's energy and its barrier to moving", "material": "ZnO", "phase": "wurtzite (P6₃mc), whose non-polar parent has flat hexagonal layers. That phase is assumed, and needn't be the stable one, nor switch in practice", "condition": "a bulk crystal strained across its polar axis, by −2% in both directions, with c relaxed, as in a film", "wall": "180° wall on (31-40), an IDB* with a kink every 3½ cells, whose step moves those kinks", "method": "Plane-wave PAW DFT at 0 K, with no applied field and no zero-point energy, in our DFT code, whose builds are named with the runs below. The main method is r²SCAN+rVV10, on whose forces the structures were relaxed. The periodic cell has 140 sites and two walls, and is 27 Å long. Its first two vectors are the single domain's, and its third was free, under that domain's own stress, so that the energies are enthalpies. The two domains were joined at a plane and relaxed, from 3 starts. The learned potential PET-MAD then relaxed 15 shaken or shifted copies of one wall, and DFT tried 1 of the other forms that it found. The step is a climbing elastic band of 7 images, on which one wall moves by 0.76 Å to its next like place, everywhere at once. PET-MAD relaxed 4 starting paths, and DFT 1 of them, with steps that the potential proposed. All that was done again in r²SCAN and PBEsol, each from its own relaxed crystal. The values in LDA and HSE06 are single points on the main method's structures, stretched to each one's own lattice, which tend to agree better than separate relaxations would. Our DFT code's energies are on a 4×2×1 k-mesh through Γ, where the relaxations had it shifted, at a cutoff of 540 eV (510 in HSE06). Its search for lower electronic states was on for each of those points, which were closed shells, without spin. A real wall moves far more easily, by small nuclei and with the help of heat.", "numerical_checks": "In a few early wurtzites and PbTiO₃, VASP's wall energies and barriers on the same structures lay within 3% of these. In 19 walls a search three times as wide changed no energy by over 0.1%, and lowered no barrier by over 3.4 mJ/m² (7%). In short cells of 17 wurtzites and PbTiO₃ the RPA's wall energies lay 3 to 14% over r²SCAN's, and its barriers within 9%. In AgI, CuI and CuBr its energies were 25 to 290% higher, and its barriers up to 41%. In nine fluorites its energies lay within 3%, but for the Pbca wall's, which were about 10 mJ/m² (35 to 71%) lower, and its barriers were up to 54% higher. In longer cells GaN's values moved by under 1%, and the energy and barrier of PbTiO₃'s 90° wall by 1.5 and 11%.", "series": ["The 180° wall on (31-40), an IDB* with a kink every 3½ cells, whose step moves those kinks, in bulk ZnO that is strained across its polar axis, changing the biaxial strain"], "lab_check": "No measured barrier or binding energy was found, nor any directly measured wall energy, so those are unchecked. The main method met five of six marks on walls' structure and gap, which were set beforehand. At GaN's (10-10) wall one domain's Ga layers lie 7.5 pm along c from the other's N layers, against a measured 8 ± 1 (7% less), and the wall expands by 4.7 pm, against 0 ± 4, which is the miss (1.7% of the planes' spacing; Labat et al., doi:10.1021/acsnano.5b03857). That plane is lower than (11-20), as is seen. The gap there is unchanged within 0.4%, where luminescence suggests a fall of 0.55% (arXiv:1607.04036). That met its mark only barely, so small changes of a gap shouldn't be trusted. In GaN with 31% Sc, the steps between facing columns are 2% larger for the metals, and 15% smaller for N, than those imaged in a film that its authors modelled at that share (arXiv:2312.08645).", "wall_energy_mJ_per_m2": {"r²SCAN+rVV10": 234.3, "r²SCAN": 211.1, "PBEsol": 203.1, "LDA": 236.3, "HSE06": 182.1}, "barrier_to_one_step_mJ_per_m2": {"r²SCAN+rVV10": 86.2, "r²SCAN": 83.9, "PBEsol": 83.1, "LDA": 92.7, "HSE06": 83.0}, "agreement": "The methods agree on the sign of the wall's energy, and span 23% of the largest value. The methods agree on the sign of the barrier, and span 10% of the largest value.", "frame": "The wall lies in the xy plane, with the domain A above it and B below, and a step moves it upwards, so that B grows. From the non-polar parent, A's cations are shifted against its anions towards +x, and B's towards −x, and at a 90° wall both towards +z as well. A row is a line of atoms along x.", "in_r²SCAN+rVV10": {"single_domain": {"lattice_Å": {"a": 3.161, "c": 5.303}, "tensile_stress_GPa": {"a": -4.5, "c": 0.0}, "change_of_polarisation_as_the_wall_passes_by_Berry_phases_µC_per_cm2": 188.6}, "expansion_across_the_wall_pm": 9, "offset_of_A's_cation_lattice_from_B's_along_x_and_y_pm": [76, -1], "rows_across_the_wall": {"columns": "element, height above the wall (Å), shift along x (Å) from the middle of its three anions in the basal plane and the two along c", "rows": ["Zn -6.2 -0.695", "Zn -5.9 -0.696", "Zn -5.4 -0.695", "Zn -5.2 -0.695", "Zn -4.7 -0.699", "Zn -4.4 -0.694", "Zn -3.9 -0.701", "Zn -3.7 -0.697", "Zn -3.2 -0.700", "Zn -2.9 -0.692", "Zn -2.4 -0.694", "Zn -2.2 -0.684", "Zn -1.6 -0.528", "Zn -1.4 -0.686", "Zn -0.9 -0.529", "Zn -0.6 -0.520", "Zn -0.1 -0.522", "Zn 0.1 0.522", "Zn 0.6 0.521", "Zn 0.9 0.529", "Zn 1.4 0.686", "Zn 1.6 0.528", "Zn 2.2 0.684", "Zn 2.4 0.695", "Zn 2.9 0.692", "Zn 3.2 0.700", "Zn 3.7 0.697", "Zn 3.9 0.701", "Zn 4.4 0.693", "Zn 4.7 0.699", "Zn 5.2 0.694", "Zn 5.4 0.695", "Zn 5.9 0.696", "Zn 6.2 0.695", "Zn 6.7 0.695"]}, "bonds_and_charges": {"about": "An ion's neighbours are the counter-ions within 1.27 times the mean of its three shortest bonds.", "in_a_domain": {"Zn": {"ions_by_number_of_neighbours": {"4": 2}, "shortest_mean_longest_bond_Å": [1.953, 1.954, 1.957], "least_and_most_Bader_charge": [1.29, 1.29]}, "O": {"least_and_most_Bader_charge": [-1.29, -1.29]}}, "within_2.9_Å_of_the_wall": {"Zn": {"ions_by_number_of_neighbours": {"4": 14}, "shortest_mean_longest_bond_Å": [1.915, 1.951, 2.012], "least_and_most_Bader_charge": [1.29, 1.3]}, "O": {"least_and_most_Bader_charge": [-1.3, -1.29]}}, "the_same_at_the_top_of_the_step": {"Zn": {"ions_by_number_of_neighbours": {"3": 1, "4": 15}, "shortest_mean_longest_bond_Å": [1.896, 1.948, 2.102], "least_and_most_Bader_charge": [1.28, 1.3]}, "O": {"least_and_most_Bader_charge": [-1.3, -1.29]}}}, "step": {"wall's_area_in_the_cell_Å2": 60.5, "images'_energies_meV": [0, 108, 273, 325, 291, 325, 275, 111, 0], "share_of_the_step's_dipole_by_formal_charges": [0.0, 0.12, 0.24, 0.35, 0.49, 0.65, 0.76, 0.88, 1.0], "furthest_move": "Zn, by 0.67 Å", "order": "The cell's 2 moving rows go one after another.", "field_that_would_tilt_every_image_below_the_start_to_first_order_MV_per_cm": 21.0}}, "in_r²SCAN": {"lattice_Å": {"a": 3.171, "c": 5.315}, "tensile_stress_GPa": {"a": -4.6, "c": 0.0}, "change_of_polarisation_as_the_wall_passes_by_Berry_phases_µC_per_cm2": 186.8}, "in_PBEsol": {"lattice_Å": {"a": 3.165, "c": 5.317}, "tensile_stress_GPa": {"a": -4.4, "c": 0.0}, "change_of_polarisation_as_the_wall_passes_by_Berry_phases_µC_per_cm2": 188.1}, "band_edges": {"about": "On the k-mesh, with the potentials lined up in the middles of the domains.", "r²SCAN+rVV10": {"gap_of_a_single_domain_eV": 1.186, "gap_of_the_cell_with_walls_eV": 1.179, "shifts_of_its_valence_and_conduction_edges_eV": [0.05, 0.04]}, "HSE06": {"gap_of_a_single_domain_eV": 2.512, "gap_of_the_cell_with_walls_eV": 2.518, "shifts_of_its_valence_and_conduction_edges_eV": [0.04, 0.04]}}, "structure_in_r²SCAN+rVV10": {"about": "The atoms within 5.5 Å of the plane where the domains were joined, in Å.", "cell": [[5.303, 0.0, 0.0], [0.0, 11.399, 0.0], [0.0, 6.548, 26.749]], "atoms": ["Zn 2.191 5.175 -5.490", "O 0.235 5.175 -5.487", "Zn -0.460 0.349 -5.222", "O 2.886 0.349 -5.226", "Zn 2.188 2.106 -4.737", "O 0.234 2.108 -4.732", "Zn -0.459 8.676 -4.462", "O 2.887 8.674 -4.466", "Zn 2.187 -0.972 -3.971", "O 0.235 -0.969 -3.963", "Zn -0.461 5.613 -3.716", "O 2.887 5.608 -3.717", "Zn 2.189 7.356 -3.204", "O 0.235 7.360 -3.197", "Zn -0.456 2.543 -2.954", "O 2.892 2.547 -2.965", "Zn 2.194 4.293 -2.445", "O 0.241 4.294 -2.451", "Zn -0.450 -0.528 -2.179", "O 2.897 -0.533 -2.197", "Zn 2.232 1.220 -1.731", "O 0.222 1.223 -1.716", "Zn -0.450 7.806 -1.414", "O 2.898 7.798 -1.431", "Zn 2.234 9.547 -0.953", "O 0.224 9.552 -0.939", "Zn -0.412 4.765 -0.693", "O 2.880 4.746 -0.694", "Zn 2.241 6.476 -0.178", "O 0.229 6.491 -0.167", "Zn 0.253 1.665 0.180", "O 2.265 1.650 0.169", "Zn 2.907 3.376 0.692", "O -0.386 3.395 0.693", "Zn 0.260 9.993 0.957", "O 2.269 9.987 0.943", "Zn 2.944 0.335 1.417", "O -0.404 0.343 1.433", "Zn 0.262 6.922 1.732", "O 2.272 6.919 1.717", "Zn 2.944 8.669 2.184", "O -0.403 8.675 2.202", "Zn 0.300 3.849 2.444", "O 2.254 3.848 2.450", "Zn 2.951 5.599 2.953", "O -0.398 5.595 2.965", "Zn 0.305 0.783 3.207", "O 2.259 0.780 3.200", "Zn 2.955 2.528 3.713", "O -0.393 2.533 3.715", "Zn 0.307 9.113 3.977", "O 2.259 9.110 3.969", "Zn 2.952 10.864 4.467", "O -0.393 10.866 4.470", "Zn 0.306 6.037 4.736", "O 2.260 6.036 4.730", "Zn 2.953 7.792 5.229", "O -0.392 7.792 5.232", "Zn 0.303 2.967 5.487", "O 2.260 2.967 5.485"]}, "run_times": ["r²SCAN+rVV10 relaxation of the unit cell in our DFT code, with starts or steps proposed by the learned potential PET-MAD, and its Berry phases, 2 runs (4 atoms): 22 to 23 s each on 8 vCPUs (AMD EPYC).", "r²SCAN+rVV10 relaxations and elastic bands of a clean wall in our DFT code, with starts or steps proposed by the learned potential PET-MAD (140 atoms): 1,579 s on 8 vCPUs (AMD EPYC).", "r²SCAN+rVV10 single points in our DFT code, with a search for lower electronic states (140 atoms): 181 s on 8 vCPUs (AMD EPYC).", "LDA relaxation of the unit cell in our DFT code, with starts or steps proposed by the learned potential PET-MAD, and its Berry phases, 2 runs (4 atoms): 22 to 37 s each on 8 vCPUs (AMD EPYC).", "LDA single points in our DFT code, with a search for lower electronic states (140 atoms): 130 s on 8 vCPUs (AMD EPYC).", "HSE06 relaxation of the unit cell in our DFT code, with starts or steps proposed by the learned potential PET-MAD, 2 runs (4 atoms): 25 to 33 s each on 8 vCPUs (AMD EPYC).", "HSE06 single points in our DFT code, with a search for lower electronic states (140 atoms): 64 s on one H200.", "r²SCAN relaxation of the unit cell in our DFT code, with starts or steps proposed by the learned potential PET-MAD, and its Berry phases, 2 runs (4 atoms): 21 to 23 s each on 8 vCPUs (AMD EPYC).", "r²SCAN relaxations and elastic bands of a clean wall in our DFT code, with starts or steps proposed by the learned potential PET-MAD (140 atoms): 1,539 s on 8 vCPUs (AMD EPYC).", "r²SCAN single points in our DFT code, with a search for lower electronic states (140 atoms): 172 s on 8 vCPUs (AMD EPYC).", "PBEsol relaxation of the unit cell in our DFT code, with starts or steps proposed by the learned potential PET-MAD, and its Berry phases, 2 runs (4 atoms): 19 to 34 s each on 8 vCPUs (AMD EPYC).", "PBEsol relaxations and elastic bands of a clean wall in our DFT code, with starts or steps proposed by the learned potential PET-MAD (140 atoms): 1,254 s on 8 vCPUs (AMD EPYC).", "PBEsol single points in our DFT code, with a search for lower electronic states (140 atoms): 139 s on 8 vCPUs (AMD EPYC)."]}